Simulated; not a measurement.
{"formula": "LaAu5Ga2Sn", "space_group": "P4/mmm", "property": "orbital make-up of the electronic states", "method": {"name": "r²SCAN, with Löwdin's projections of the states", "program": "our DFT code", "known_error": "In our tests on 61 crystals, our DFT code and VASP agreed within 0.05 eV on a centre and 1 point on a share nine times in ten, but another choice of orbitals often changes a share by 10 to 60% of itself, and typically moves a centre by 0.1 eV, or by 0.3 for an early metal's d and 0.7 for a metal's p."}, "notes": ["Our DFT code projects the states on free atoms' orbitals, made orthogonal by Löwdin's method, and our own script averages over energy, so counts and shares are approximate.", "A shell's centre is the mean energy of the middle 80% of its filled states, over all its element's atoms, and its marks are the means around their 10% and 90% points. Its count includes its share of the bonds, so a formally empty shell has one too.", "Energies are from the Fermi level, and states are counted down to −12 eV, or −17 for La 5d, Ga 4s, Ga 4p, Sn 5s and Sn 5p. A shell may have gaps between its marks, so its centre is a mean and needn't be a level. Weight in a distant band can pull a mark far out, and the centre too.", "Densities of states are of both spins, and are converged to about 5%, except beside narrow peaks and in dips. Those at the Fermi level are averaged over about 0.1 eV, so beside a steep edge they take in its tail.", "The rest of the states lies in shells that aren't named, such as most elements' outer s, or in no orbital, as between the atoms. Most metals' empty p shells aren't projected on, so their neighbours' counts and shares take in part of that weight.", "The d shell of La is wide enough to take in part of the neighbours' states, so its weight in the filled states and at the Fermi level can be too high.", "The f shell of La is empty in the free atom, so its count is mixed in from other states, and its weight in the filled states and at the Fermi level depends much on the projection.", "These states are calculated without spin–orbit coupling, which would split Au 5d and Sn 5p."], "structure": {"cell": {"a": 4.543, "c": 8.788}, "sites": [["La", "1a", 0, 0, 0], ["Au", "1d", 0.5, 0.5, 0.5], ["Au", "4i", 0, 0.5, 0.2797], ["Ga", "2h", 0.5, 0.5, 0.1421], ["Sn", "1b", 0, 0, 0.5]], "relaxed_in": "r²SCAN", "starting_structure": "a calculated one from the Alexandria database"}, "values": {"filled_shells": {"La 5d": {"electrons_per_atom": 2.1, "centre_eV": -2.76, "lower_mark_eV": -7.1, "upper_mark_eV": -0.3}, "La 4f": {"electrons_per_atom": 0.2, "centre_eV": -2.21, "lower_mark_eV": -5.5, "upper_mark_eV": -0.2}, "Au 5d": {"electrons_per_atom": 9.6, "centre_eV": -4.79, "lower_mark_eV": -6.2, "upper_mark_eV": -3.2}, "Ga 4s": {"electrons_per_atom": 1.2, "centre_eV": -7.32, "lower_mark_eV": -9.3, "upper_mark_eV": -2.1}, "Ga 4p": {"electrons_per_atom": 2.4, "centre_eV": -3.5, "lower_mark_eV": -7.1, "upper_mark_eV": -0.7}, "Sn 5s": {"electrons_per_atom": 1.8, "centre_eV": -6.96, "lower_mark_eV": -9.8, "upper_mark_eV": -1.6}, "Sn 5p": {"electrons_per_atom": 2.9, "centre_eV": -3.67, "lower_mark_eV": -6.9, "upper_mark_eV": -0.4}}, "states_at_the_fermi_level_per_eV_per_atom": 0.38, "mean_states_per_eV_per_atom_in_ranges_from_the_fermi_level": {"−1.5 to 0 eV": 0.37, "−0.3 to 0 eV": 0.4, "0 to 0.3 eV": 0.36, "0 to 1.5 eV": 0.31}, "shares_at_the_fermi_level_percent": {"La 5d": 22, "Ga 4p": 20, "Sn 5p": 18, "Au 5d": 15, "Ga 4s": 3, "Sn 5s": 3, "La 4f": 3, "the rest": 15}, "states_at_the_fermi_level_per_eV_per_atom_of_its_element": {"La 5d": 0.76, "La 4f": 0.099, "Au 5d": 0.1, "Ga 4s": 0.057, "Ga 4p": 0.34, "Sn 5s": 0.11, "Sn 5p": 0.64}}, "ground_state": {"method": "r²SCAN", "program": "our DFT code", "energy_above_hull_meV_per_atom": 38, "magnetic_order": "none"}, "notes_on_the_results": {"notes": ["Within 1.5 eV of the Fermi level the density of states, per eV and atom and averaged over about 0.1 eV, is highest (0.52) at the upper end of that range. Within 1.5 eV of the Fermi level it is lowest (0.25) at +1.00 eV."]}, "run_times": {"this_property": ["Our DFT code, r²SCAN single point with density of states (9 atoms, 256 k-points, 1,800-point k-mesh for the density of states): 19 s on 16 vCPUs (AMD EPYC)."]}}